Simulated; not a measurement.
{"material": "amorphous Al₆₀Si₂₅Sc₁₅ oxynitride with 50% N", "nominal_atomic_percent": {"Al": 26.09, "N": 28.26, "O": 28.26, "Sc": 6.52, "Si": 10.87}, "how_its_cells_were_made": "The learned potential PET-MAD-S 1.6 cooled 6 melts of about 100 atoms (starting temperature 3800 to 4300 K) at 83 to 94 K/ps, with its pressure corrected to DFT's, to 45% of their starting temperature, and then to 300 K in a few ps. VASP, in r²SCAN+rVV10 without spin, then relaxed each glass's atoms and volume at 0 K. Springs kept the hot anions from pairing. So fast a quench leaves more disorder than a real glass has, and the composition may really crystallise or unmix.", "cells": 6, "density": {"method": "The volume that VASP's r²SCAN+rVV10 gave after the learned potential's quench.", "known_error": "It was 4% from the measured density (root mean square) in 45 oxide glasses and dense films.", "g_per_cm3": 3.18}, "thermal_conductivity": {"method": "Calculated by the harmonic theory of Allen and Feldman, in r²SCAN+rVV10 without spin, by our plane-wave PAW DFT code. That relaxed each cell's atoms again at its volume, to 0.003 eV/Å, and found its force constants by perturbation theory, at 500 eV and Γ. They were interpolated to 4×4×4 wavevectors, with the long-ranged forces of the Born charges. A mode's diffusivity sums its couplings to the others by the heat flux, and we gave that sum's delta function a Gaussian's standard deviation of 1.5 to 1.6 meV, which is four spacings of the lower half of the modes. The modes have Bose–Einstein statistics, and the structure is frozen at every temperature. Anharmonicity, the long free paths of sound waves, any electrons' heat and a film's interfaces are left out.", "known_error": "It usually reads low, and it failed its check on films. For about 55 bulk oxide glasses at room temperature, it gave a median 0.8 of the measured value, and 0.65 to 1.1 for eight in ten. About a quarter of those were measured as diffusivities, which we multiplied by our own heat capacities. For 19 oxide and nitride films the median was 0.8 too, but that range was 0.5 to 1.6, and it predicted the changes between one laboratory's films no better than assuming none. In–Zn and In–Ga–Zn oxides read 0.45 to 0.75, and no oxide of Hf or Zr could be checked. Other temperatures are nearly unchecked, and the cold values can be much lower still, as Si₃N₄'s was at 100 K.", "numerical_tests": "In tests on three to fourteen oxide cells each, other k-points, a higher cutoff or HSE06 moved the value at 300 K by under 2%. Twice the atoms moved Al₂O₃'s by 2%, and SiO₂'s by −1 ± 8%. VASP's force constants, with our own sum, agreed within 3% in two cells.", "cautions": ["Some of these results are doubtful; see the notes after them."], "at_300_k_w_per_m_k": 1.31, "its_standard_error_over_the_cells": 0.03, "by_cell_at_300_k_w_per_m_k": {"1": 1.29, "2": 1.35, "3": 1.19, "4": 1.38, "5": 1.31, "6": 1.32}, "thermal_diffusivity_at_300_k_mm2_per_s": 0.563, "by_temperature_w_per_m_k": {"100 K": 0.511, "150 K": 0.806, "200 K": 1.03, "250 K": 1.19, "300 K": 1.31, "400 K": 1.46, "500 K": 1.55, "600 K": 1.61}, "notes_on_the_results": {"cautions": ["In cells 3, 4, 5 and 6, halving or doubling the Gaussian changes the value at 100 K by 11 to 12%."]}}, "minimum_thermal_conductivity": {"method": "Cahill and Pohl's formula, for comparison, with the speeds of sound from Voigt's averages of VASP's r²SCAN+rVV10 elastic constants. For those a learned potential proposed how the ions follow a strain.", "known_error": "For about 75 oxides and nitrides, the value at 300 K was a median 1.0 times the measured one, and 0.7 to 1.6 for eight in ten. Such cells' Young's moduli average about a fifth under the measured ones, so the speeds are probably a tenth low.", "longitudinal_and_transverse_speeds_km_per_s": [8.44, 4.66], "at_300_k_w_per_m_k": 1.4, "at_high_temperature_w_per_m_k": 2.0}, "thermodynamics": {"method": "Our harmonic sums over the same r²SCAN+rVV10 modes of our DFT code, at constant volume.", "known_error": "They weren't checked against measurements. They leave out anharmonicity, expansion, the glass transition and the configurational entropy.", "heat_capacity_j_per_g_k": {"100 K": 0.206, "150 K": 0.368, "200 K": 0.514, "250 K": 0.634, "300 K": 0.731, "400 K": 0.868, "500 K": 0.953, "600 K": 1.01}, "vibrational_entropy_at_300_k_j_per_k_and_mole_of_atoms": 12.8, "zero_point_energy_mev_per_atom": 93.9}, "vibrations": {"method": "Our sums over the same harmonic r²SCAN+rVV10 modes and Allen–Feldman diffusivities of our DFT code, with the cells pooled. A participation ratio is 1 where all atoms share a mode's energy equally.", "known_error": "They weren't checked against measurements. In four cells of various glasses, VASP's wavenumbers agreed within about 5 cm⁻¹ (root mean square). So small a cell describes the lowest band poorly, and overstates a localised mode's participation ratio.", "columns": ["per cent of the modes", "their mean diffusivity in mm²/s", "per cent of the conductivity at 300 K", "their mean participation ratio at Γ", "per cent of the infrared intensity at Γ, by the Born charges of every cell"], "by_wavenumber_per_cm": {"0 to 100": [1.9, 1.571, 8.2, 0.21, 0.3], "100 to 200": [10.2, 0.78, 21.5, 0.39, 2.1], "200 to 300": [14.7, 0.672, 24.7, 0.45, 4.7], "300 to 400": [14.2, 0.591, 18.8, 0.48, 6.6], "400 to 500": [12.0, 0.491, 11.5, 0.46, 10.0], "500 to 600": [11.4, 0.366, 6.8, 0.41, 14.0], "600 to 700": [10.2, 0.281, 3.9, 0.32, 16.4], "700 to 800": [8.8, 0.224, 2.1, 0.23, 19.2], "800 to 900": [7.7, 0.234, 1.5, 0.21, 12.6], "900 to 1000": [5.5, 0.207, 0.7, 0.12, 8.2], "1000 to 1100": [2.8, 0.183, 0.3, 0.07, 4.8], "1100 to 1200": [0.4, 0.081, 0.0, 0.03, 0.9], "1200 to 1300": [0.1, 0.01, 0.0, 0.02, 0.1]}}, "dielectric_response": {"method": "Perturbation theory in r²SCAN+rVV10 by our DFT code, on a shifted 2×2×2 mesh, with the ions' part from the harmonic modes at Γ. One soft mode can dominate that part in a cell, so these are medians over every cell.", "known_error": "These weren't themselves checked against measurements. In 356 oxide cells both constants were a median 2% above those of a method in VASP, whose static constant erred by about 25% against measured oxides. That one was 1.6 to 1.8 times too high for five of nine films with much La or Zr, and only 0.4 to 0.6 of the four highest measured constants, those of Nb₂O₅, SrTa₂O₆, LaLuO₃ and a bismuth borate.", "electronic_dielectric_constant": 3.8, "static_dielectric_constant": 11.1, "mean_born_charges_e": {"Al": 2.73, "N": -2.42, "O": -2.1, "Sc": 3.48, "Si": 3.13}}, "run_times": ["r²SCAN+rVV10 relaxation, perturbation theory with a field and Allen–Feldman sums in our DFT code, 6 runs (99 to 101 atoms): 305 to 392 s each on 16 vCPUs (AMD EPYC)."]}